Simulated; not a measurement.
{"formula": "ScIr2O6", "space_group": "P-31m", "property": "Mössbauer parameters", "of": {"nucleus": "193Ir"}, "method": {"name": "r²SCAN", "program": "dft", "known_error": "These runs use the DFT code's usual PAW data, as the ground state did."}, "notes": ["The hyperfine field rests on the calculated magnetic order, leaves out its orbital and dipolar parts, which can be as large, and isn't given as a value. It has hardly been tested at this nucleus, and may be several times off.", "Spin–orbit coupling is left out, which can move the gradients at and beside Ir. In our tests it moved some heavy elements' by next to nothing, and Bi's in Bi₂Se₃ by over half.", "The gradients are those of the magnetic state, whose order, uneven filling of the orbitals or slight distortion can give a site a gradient or an asymmetry that the structure's symmetry forbids.", "The gradient at Ir depends on how its open d shell is filled, which spin–orbit coupling, left out here, can change. In our tests on four salts of Fe with nearly degenerate d orbitals, the splittings were mostly 1.6 to 3 times too large.", "The remaining notes are on the crystal's structure and ground state.", "Without a U, r²SCAN can turn an insulating oxide or halide with moments into a metal.", "The magnetic orders were compared without spin–orbit coupling, which is strong on Ir, and can change which is lowest.", "r²SCAN can give a metal moments that are too large, or that the real one lacks, and can choose the wrong order."], "caution": "The crystal's structure or ground state is in some doubt; see the notes after the results.", "values": {"sites": {"Ir": {"isomer_shift_mm_per_s": -0.58, "quadrupole_splitting_mm_per_s": 1.17, "Vzz_1e21_V_per_m2": 7.59, "asymmetry": 0, "Vzz_axis": "along c", "contact_hyperfine_field_T": null}}}, "structure": {"cell": {"a": 5.08, "c": 4.562}, "sites": [["Sc", "1a", 0, 0, 0], ["Ir", "2d", "1/3", "2/3", 0.5], ["O", "6k", 0.3447, 0, 0.2642]], "relaxed_in": "r²SCAN", "starting_structure": "a calculated one from the Alexandria database"}, "ground_state": {"method": "r²SCAN", "program": "dft", "energy_above_hull_meV_per_atom": 110, "magnetic_order": "antiferromagnetic"}, "notes_on_the_results": {"notes": ["The parameters are for atoms at rest. Velocities are for the γ ray of 73 keV. The splitting has the sign of eQVzz, for the ground level's tabulated quadrupole moment Q of +751 mb (Stone, IAEA, INDC(NDS)-0833, 2021).", "At Ir the calculation gives a contact hyperfine field of size 30.7 T.", "By Löwdin's projections in the DFT code, Ir's d orbitals hold 6.91 electrons, and dxy + dx²−y² − (dxz + dyz)/2 − dz² is +0.02, with z along the axis of Vzz. These counts move charge from anions to cations, so they compare only between sites with like neighbours, and to about 0.03 electron. A positive imbalance makes Vzz more positive, but uneven p orbitals, which aren't counted, often outweigh it.", "The isomer shift is against Ir metal, from the density at the nucleus by a straight line that is fitted to the measured shifts of 7 sites. So few sites make the known error itself unsure, and five of them are complex ions, which we calculated in salts of our own choice.", "The remaining notes are on the crystal's structure and ground state.", "The Ir ions lie on a symmetry axis and, by a rough count from the net moment, may have their d level partly filled. Uniform strains that split it led to no clearly lower state, but no run started from a Jahn–Teller distortion that alternates from ion to ion. So r²SCAN could have missed a gap that needs such a distortion, or an order of the orbitals or charges."]}, "run_times": {"this_property": ["r²SCAN single point with electric field gradients (18 atoms, 1,183 k-points, spin-polarised): 52 s on 16 vCPUs (Intel Xeon).", "r²SCAN single point with electric field gradients on a coarser k-mesh as a check (18 atoms, 600 k-points, spin-polarised): 3.1 min on 4 vCPUs (Intel Xeon).", "r²SCAN single point (18 atoms, 600 k-points, spin-polarised): 25 s on 16 vCPUs (AMD EPYC).", "Together these used 33 vCPU-minutes."]}}